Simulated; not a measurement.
{"formula": "Y3MnFe8", "space_group": "R3m", "property": "magnetic ground state among collinear orders", "method": {"name": "r²SCAN", "program": "dft", "known_error": "On metals of V to Ni other than oxides and halides in our tests, it told rightly whether a magnet has a net moment or is an antiferromagnet in 82 of 96, made strong magnets' net moments 14% too large on average, and gave moments to 13 of 22 that have no magnetic order. Its competing phases and elements may have used any of our builds. Put on one zero, their energies agreed within 0.13 meV per atom in nine of ten, but about one magnetic run in fifty ended in another state."}, "notes": ["The moments are spins alone, and a site's is that within a sphere whose radius is about 0.4 of its atom's shortest bond.", "A label such as Y1 counts that element's sites, in the structure's order.", "Moments that are too large can reverse the polarisation's sign, as they do in iron.", "r²SCAN puts the magnetic metals Cr, Fe and Co too low in energy beside many of their compounds, so one that has been made can seem unstable, most of all where that element is among its competing phases.", "In our tests r²SCAN made most magnetic metals' net moments too large, a few by over half. A weak moment can be several times too large, and even a large one may not be real."], "caution": "Some of these results are doubtful; see the notes after them.", "structure": {"cell": {"a": 5.13, "c": 24.906}, "sites": [["Y", "3a", 0, 0, 0], ["Y", "3a", 0, 0, 0.1285], ["Y", "3a", 0, 0, 0.5099], ["Mn", "3a", 0, 0, 0.6328], ["Fe", "3a", 0, 0, 0.3171], ["Fe", "3a", 0, 0, 0.8175], ["Fe", "9b", 0.1671, 0.8329, 0.9019], ["Fe", "9b", 0.169, 0.831, 0.3976]], "relaxed_in": "r²SCAN", "starting_structure": "a calculated one from the Alexandria database"}, "values": {"magnetic_order": "ferrimagnetic", "kind_of_order_is_decided_in_this_method": true, "net_moment_μB_per_formula_unit": 20.8, "magnetisation_T": 1.28, "site_moments_μB": {"Y1": -0.38, "Y2": -0.53, "Y3": -0.44, "Mn": 3.91, "Fe1": 2.63, "Fe2": 2.59, "Fe3": 2.63, "Fe4": 2.62}, "spin_polarisation_at_fermi_level_percent": -73, "list_of_orders": [{"order": "parallel spins on Mn, Fe1, Fe2, Fe3 and Fe4 with Y2 opposed", "energy_meV_per_magnetic_atom": 0}, {"order": "spins opposed in none of the Fe1–Fe4 pairs at 2.51 Å, all of the Fe1–Fe3 pairs at 2.52 Å, none of the Fe2–Fe4 pairs at 2.60 Å and none of the Fe4–Mn pairs at 2.85 Å", "energy_meV_per_magnetic_atom": 23}, {"order": "Fe opposed to Mn (spins opposed in none of the Fe1–Fe4 pairs at 2.51 Å, none of the Fe1–Fe3 pairs at 2.52 Å, none of the Fe2–Fe4 pairs at 2.60 Å and all of the Fe4–Mn pairs at 2.85 Å)", "energy_meV_per_magnetic_atom": 26}, {"order": "spins opposed in all of the Fe1–Fe4 pairs at 2.51 Å, none of the Fe1–Fe3 pairs at 2.52 Å, none of the Fe2–Fe4 pairs at 2.60 Å and all of the Fe4–Mn pairs at 2.85 Å", "energy_meV_per_magnetic_atom": 30}]}, "ground_state": {"method": "r²SCAN", "program": "dft", "energy_above_hull_meV_per_atom": 91}, "notes_on_the_results": {"notes": ["By their coarse meshes of k-points, the list's energies can be several meV off.", "The polarisation is averaged over about 0.1 eV, and is negative since it favours the minority spin.", "This is the lowest state found from 36 collinear starts. The list's distances and energies, per Mn or Fe atom, are from rougher runs with fewer k-points, on the structure relaxed from parallel spins. With the two compared states relaxed and with the full k-points, the best other state whose large spins aren't parallel lies 17.7 meV per Mn or Fe atom higher. The list leaves out further states, from +32 up."]}}